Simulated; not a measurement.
{"series": "decomposition of an adsorbed fragment, as the top layers change (reaction: GeH₃* → GeH₂* + H*; crystal: Si; face: (001)-2×1; cover of the other sites: none; site: the two atoms of one dimer; other atom's group: H)", "what_changes": "the top layers", "about": "These values are gathered from the members' own records, and the series may have further members that aren't given here. A pair of members is compared in the methods that have both. The methods disagree on it if two put it in opposite orders, each by more than any stated margin, and it's otherwise too close to tell if one is within that margin. Signs are counted likewise. A percentage is null where the mean size is within the margin. Agreement between methods doesn't show that they're right.", "quantities": [{"quantity": "the reaction energy, in eV", "methods_and_checks": ["Plane-wave PAW DFT on slabs in the DFT code, with no zero-point terms. A learned potential proposed the structures, r²SCAN+rVV10 converged them, and any other method is a single point on those. This sort of step missed our check against measurements. Against a barrier that we estimated from the measured lifetime of SiH₃ on Si(001) and an assumed prefactor, with zero-point terms added and the lowest of our mechanisms, r²SCAN+rVV10 was 0.34 eV too low (36% of its size). On the same structures the error was 0.34 eV (37%) in HSE06-D3(BJ), 0.53 eV (56%) in rev-vdW-DF2, 0.40 eV (43%) in RPBE. RPBE has no dispersion term, so can put a state that dispersion binds, as it does a large adsorbed molecule, far too high. The methods' agreement is therefore also counted without it."], "members": [{"member": "the crystal's own, at the two atoms of one dimer (Si–GeH₃ and Si–H)", "note": "Its own record lists a doubt.", "r²SCAN+rVV10": -1.05, "HSE06-D3(BJ)": -0.97, "rev-vdW-DF2": -0.94, "RPBE": -0.86}, {"member": "with its top layer of Ge, at the two atoms of one dimer (Ge–GeH₃ and Ge–H)", "note": "Its own record lists a doubt.", "r²SCAN+rVV10": -0.5, "HSE06-D3(BJ)": -0.46, "rev-vdW-DF2": -0.33, "RPBE": -0.23}], "agreement": {"margin": 0.03, "all methods but RPBE": {"on_each_member's_sign": {"agree": 2, "disagree": 0}, "on_each_pair's_order": {"agree": 1, "disagree": 0}}, "all methods": {"on_each_member's_sign": {"agree": 2, "disagree": 0}, "on_each_pair's_order": {"agree": 1, "disagree": 0}}, "HSE06-D3(BJ) against r²SCAN+rVV10": {"on_each_member's_sign": {"agree": 2, "disagree": 0}, "on_each_pair's_order": {"agree": 1, "disagree": 0}, "mean_difference": 0.06, "mean_absolute_difference_as_percent_of_the_mean_size": 7.7, "mean_absolute_difference_in_changes_between_members_as_percent_of_their_mean_size": 7.3}, "rev-vdW-DF2 against r²SCAN+rVV10": {"on_each_member's_sign": {"agree": 2, "disagree": 0}, "on_each_pair's_order": {"agree": 1, "disagree": 0}, "mean_difference": 0.14, "mean_absolute_difference_as_percent_of_the_mean_size": 18.1, "mean_absolute_difference_in_changes_between_members_as_percent_of_their_mean_size": 10.9}, "RPBE against r²SCAN+rVV10": {"on_each_member's_sign": {"agree": 2, "disagree": 0}, "on_each_pair's_order": {"agree": 1, "disagree": 0}, "mean_difference": 0.23, "mean_absolute_difference_as_percent_of_the_mean_size": 29.7, "mean_absolute_difference_in_changes_between_members_as_percent_of_their_mean_size": 14.5}}}]}